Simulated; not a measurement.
{"formula": "CaMgSnO4", "space_group": "Imma", "property": "large polarons", "method": {"name": "r²SCAN, by Fröhlich's model and Feynman's solution of it, from the band masses, the Born charges and the vibrations at Γ", "program": "dft", "known_error": "In our tests on six simple semiconductors and halides, the electrons' coupling lay within 20% of the value that follows from measurements in five (listed by Devreese, arXiv:cond-mat/0004497) and was half of it in CuCl (whose measured phonon we took from memory), and holes, edges of d or f bands and compounds of Pb, Bi or Po weren't tested."}, "notes": ["Spin–orbit coupling is left out. Where an edge is made of the levels of Sn, other than s levels, it can change that carrier's mass severalfold, and the other values change with the mass.", "Masses are in electron masses, at the polar phonons' energy from each band edge, and α is the Fröhlich coupling. The model leaves out short-range forces, which can trap a carrier whatever its α.", "Here k is in the reciprocal vectors of the cell that is given.", "The remaining notes are on the crystal's structure and ground state.", "The gap in r²SCAN is typically 20 to 30% too narrow, by our tests."], "structure": {"cell": {"a": 6.365, "b": 6.393, "c": 9.001}, "sites": [["Ca", "4e", 0, 0.25, 0.6356], ["Mg", "4c", 0.25, 0.25, 0.25], ["Sn", "4a", 0, 0, 0], ["O", "8h", 0, 0.0309, 0.2253], ["O", "8i", 0.2171, 0.25, 0.0088]], "relaxed_in": "r²SCAN", "starting_structure": "a calculated one from the Alexandria database"}, "values": {"electron_frohlich_coupling": 1.57, "electron_polaron_binding_meV": 116, "electron_polaron_mass_m_e": 0.49, "hole_frohlich_coupling": 4.24, "hole_polaron_binding_meV": 329, "hole_polaron_mass_m_e": 8.7, "mean_longitudinal_polar_phonon_meV": 72}, "ground_state": {"method": "r²SCAN", "program": "dft", "energy_above_hull_meV_per_atom": 68, "magnetic_order": "none"}, "notes_on_the_results": {"notes": ["ε∞ is 3.34 and ε₀ is 8.91, and 1/ε∞ − 1/ε₀, as a mean over directions, is 0.187. The longitudinal polar modes that screen most lie between 55 and 86 meV.", "Electrons, at Γ: the conductivity mass is 0.37, and α uses ⟨√m⟩² = 0.36. Summed over the polar modes, α is 1.57, and with a mean phonon of 72 meV the length √(ħ/2mω) is 12.0 Å. The polaron is bound by 116 meV, and its mass is 0.49.", "Holes, at the zone-boundary point k = (0, 0, 1): the conductivity mass is 2.7, and α uses ⟨√m⟩² = 2.7. Summed over the polar modes, α is 4.24, and with a mean phonon of 73 meV the length √(ħ/2mω) is 4.4 Å. The polaron is bound by 329 meV, and its mass is 8.7. With the band's anisotropy, the coupling adds to the polaron's mass, to first order, as α = 4.87 would in a round band. By direction and band, the masses run from about 1.4 to 5.7 or more, so one mass stands for them only roughly. So heavy a carrier, with so short a length, may really be a small polaron, which this model doesn't describe.", "Each band within 0.12 eV of an edge is calculated out to 0.4 Å⁻¹ from it, and interpolated smoothly between the calculated directions. The conductivity mass is from the carriers' mean squared speed in those bands, by Boltzmann's weights. Their kT is set to two fifths of the phonons' energy, so that a parabolic band's current would be carried at that energy.", "For the coupling and the range of masses, a band is taken as a parabola in each direction, which understates α and the polaron's mass where it flattens further out. Where it doesn't reach the phonons' energy, the parabola is fitted where it comes nearest to that, and is rough. In the coupling, a split-off band counts by its Boltzmann factor at 300 K, or is left out if it's over 0.04 eV away and flat in some direction. A polaron's mass is the conductivity mass times the factor that Feynman's whole solution gives for the ellipsoid that best fits its band."]}, "run_times": {"this_property": ["r²SCAN DFPT Γ-point phonons, permittivity and Born charges with their ground state (14 atoms, 48 k-points, further k-points of its own for the field's response): 28 s on 16 vCPUs (Intel Xeon).", "r²SCAN single point with band energies, 4 runs (14 atoms, 48 k-points): from 10 s (bands at 14 k-points) to 21 s (bands at 56 k-points) on 4 vCPUs (Intel Xeon), summing to 61 s.", "Together these used 12 vCPU-minutes."]}}